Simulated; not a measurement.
{"formula": "Ag2FeCrO4", "space_group": "P-3m1", "property": "magnetic ground state among collinear orders", "method": {"name": "r²SCAN+U (U = 2.5 eV on Fe and 1 eV on Cr)", "program": "dft", "known_error": "On oxides and halides with a U in our tests, it told rightly whether a magnet has a net moment or is an antiferromagnet in 158 of 184, missed measured ordered moments by 0.3 μB on average, and gave an order to 10 of 11 that really have none. Its competing phases and elements may have used any of our builds. Put on one zero, their energies agreed within 0.13 meV per atom in nine of ten, but about one magnetic run in fifty ended in another state."}, "notes": ["The moments are spins alone, and a site's is that within a sphere whose radius is about 0.4 of its atom's shortest bond.", "A label such as O1 counts that element's sites, in the structure's order.", "In our tests on oxides, the gap in r²SCAN with a U missed measured ones by 0.5 eV on average, and was about as often too wide as too narrow.", "The nearest spins form triangles, whose three spins can't all be opposed. So a non-collinear order, which this search leaves out, may be lower."], "caution": "Some of these results are doubtful; see the notes after them.", "values": {"magnetic_order": "ferrimagnetic", "kind_of_order_is_decided_in_this_method": false, "net_moment_μB_per_formula_unit": 3.0, "magnetisation_T": 0.36, "site_moments_μB": {"Fe": [3.99, -3.99], "Cr": 2.48, "O1": [0.09, -0.09]}, "list_of_orders": [{"order": "Cr opposed to Fe (spins opposed in none of the Fe–Fe pairs at 3.02 Å, none of the Cr–Cr pairs at 3.02 Å and all of the Cr–Fe pairs at 6.21 Å)", "energy_meV_per_magnetic_atom": -3.2}, {"order": "the ground state's order (spins opposed in 2/3 of the Fe–Fe pairs at 3.02 Å, none of the Cr–Cr pairs at 3.02 Å and half of the Cr–Fe pairs at 6.21 Å)", "energy_meV_per_magnetic_atom": -2.6}, {"order": "spins opposed in none of the Fe–Fe pairs at 3.02 Å, none of the Cr–Cr pairs at 3.02 Å and half of the Cr–Fe pairs at 6.21 Å", "energy_meV_per_magnetic_atom": -1.7}, {"order": "parallel spins", "energy_meV_per_magnetic_atom": 0}]}, "structure": {"cell": {"a": 3.021, "c": 12.394}, "sites": [["Ag", "2d", "1/3", "2/3", 0.2517], ["Fe", "1a", 0, 0, 0], ["Cr", "1b", 0, 0, 0.5], ["O", "2d", "1/3", "2/3", 0.0831], ["O", "2d", "1/3", "2/3", 0.4207]], "relaxed_in": "r²SCAN+U (U = 2.5 eV on Fe and 1 eV on Cr)", "starting_structure": "a calculated one from the Open Quantum Materials Database"}, "ground_state": {"method": "r²SCAN+U", "program": "dft", "energy_above_hull_meV_per_atom": 2}, "notes_on_the_results": {"notes": ["By their coarse meshes of k-points, the list's energies can be several meV off.", "The magnetic order is undecided, since the lowest states are too close to rank with confidence. One of them has a net moment of 2.0 μB per formula unit, and the values are for another. Spins are opposed in 2/3 of the Fe–Fe pairs at 3.02 Å.", "This is the lowest state found from ten collinear starts. The list's distances and energies, per Fe or Cr atom, are from rougher runs with fewer k-points, on the structure relaxed from parallel spins. With the two compared states relaxed and with the full k-points, this state lies 3.6 meV per Fe or Cr atom below parallel spins. The order that is lowest in the list ends 0.4 meV per Fe or Cr atom above this one. The gap depends on the order: in r²SCAN+U and on the same k-points, another state, with a net moment of 2.0 μB per formula unit, has a gap that is 0.09 eV wider. The list leaves out further states, from +1.5 up."]}}